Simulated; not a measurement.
{"formula": "Ba2NiPaO6", "space_group": "Fm-3m", "property": "relaxed structure and formation energy", "method": {"name": "r²SCAN+U (U = 2.4 eV on Ni)", "program": "dft", "known_error": "On oxides and halides with a U in our tests, it missed measured formation enthalpies by 0.03 eV per atom and volumes by 1% on average."}, "notes": ["A learned potential took the relaxation's first steps, and DFT finished it. No distortion of lower symmetry was looked for, except any that an order of spins or orbitals brings, so the crystal may be unstable against one.", "The values with spin–orbit coupling rest on a further run, with no atom moved and the spins started along c. All the others leave it out. With Pa to Cm we haven't tested the coupling's effect on the formation energy against measurement, and it can differ much between functionals and between programs.", "The hull is built from a list of measured and predicted phases of these elements, in the same method. Most of those were relaxed by a learned potential and then loosely by DFT, which in a few left the potential's cell as it was.", "The energies of the metals with a U, and of O₂, F₂ and Cl₂, each have a shift that is fitted to measured formation enthalpies.", "The states at the Fermi level are averaged over about 0.1 eV.", "The formation energy is relative to bcc Ba, Ni's fitted energy, tetragonal Pa and O₂'s fitted energy.", "Our list of phases has no other structure of this formula, so none was compared.", "Few compounds of Pa have been made, so a missing competing phase is likelier than usual.", "Protactinium has no stable isotope, so this crystal is radioactive.", "r²SCAN+U can choose the wrong magnetic order, or give one to a crystal that really has none."], "caution": "Some of these results are doubtful; see the notes after them.", "structure": {"cell": {"a": 8.342}, "sites": [["Ba", "8c", 0.25, 0.25, 0.25], ["Ni", "4a", 0, 0, 0], ["Pa", "4b", 0.5, 0.5, 0.5], ["O", "24e", 0.2429, 0, 0]], "relaxed_in": "r²SCAN+U (U = 2.4 eV on Ni)", "before_relaxation": {"source": "a calculated one from the Alexandria database", "space_group": "Fm-3m", "cell": {"a": 8.443}, "sites": [["Ba", "8c", 0.25, 0.25, 0.25], ["Ni", "4a", 0, 0, 0], ["Pa", "4b", 0.5, 0.5, 0.5], ["O", "24e", 0.2452, 0, 0]]}}, "values": {"formation_energy_eV_per_atom": -2.956, "energy_above_hull_meV_per_atom": 20, "band_gap_eV": 0.0, "states_at_fermi_level_per_eV_per_atom": 0.18, "unenhanced_sommerfeld_coefficient_mJ_per_K2_per_mol_of_atoms": 0.43, "density_g_per_cm3": 7.56, "volume_Å3_per_atom": 14.51, "magnetic_order": "ferromagnetic", "kind_of_order_is_decided_in_this_method": true, "net_moment_μB_per_formula_unit": 1.0, "formation_energy_with_spin_orbit_eV_per_atom": -2.975, "band_gap_with_spin_orbit_eV": 0.0, "states_at_fermi_level_with_spin_orbit_per_eV_per_atom": 0.18, "dimensions_of_bonding": 3, "is_polar": false, "nearest_neighbours_Å": {"Ni–O": 2.03, "Pa–O": 2.15, "Ba–O": 2.95}, "neighbours": {"Ba": "12 O at 2.95 Å [BaO₁₂ cuboctahedron]", "Ni": "6 O at 2.03 Å [NiO₆ octahedron]", "Pa": "6 O at 2.15 Å [PaO₆ octahedron]", "O": "1 Ni at 2.03 Å, 1 Pa at 2.15 Å and 4 Ba at 2.95 Å"}, "shortest_distances_of_other_pairs_Å": {"Ba–Ni": 3.61, "Ba–Pa": 3.61}, "lowest_mixture_of_other_formulas": [{"formula": "Ba4Pa2O9", "space_group": "P2_1/c", "share_of_atoms": 0.375, "formation_energy_eV_per_atom": -3.578, "structure_is_by_analogy": true}, {"formula": "Ba2Pa2O7", "space_group": "Imma", "share_of_atoms": 0.275, "formation_energy_eV_per_atom": -3.789, "structure_is_by_analogy": true}, {"formula": "BaNiO3", "space_group": "P6_3/mmc", "share_of_atoms": 0.25, "formation_energy_eV_per_atom": -1.875, "structure_is_from": "the Materials Project"}, {"formula": "NiO", "space_group": "Fm-3m", "share_of_atoms": 0.1, "formation_energy_eV_per_atom": -1.234, "structure_is_from": "the Materials Project"}], "energy_above_that_mixture_meV_per_atom": 20}, "notes_on_the_results": {"notes": ["Through its 12 O, Ba shares faces with 6 Ba, 4 Ni and 4 Pa, and corners with 12 Ba. Through its 6 O, Ni shares faces with 8 Ba, and corners with 6 Pa. Through its 6 O, Pa shares faces with 8 Ba, and corners with 6 Ni.", "The relaxed crystal is itself among the listed phases, one built by analogy with a form of Ba₂NiUO₆.", "Occupations of the d shells' natural orbitals, out of 1 for each spin, with U = 2.4 eV on Ni: Ni, majority 1.00 × 3, 0.90 × 2 and minority 1.00 × 3, 0.21 × 2.", "The electrons with a U may settle in several states, and this is the lowest that a search found in this cell.", "Its electrons could fill whole bands, but these overlap the next by at least 1.34 eV.", "The crystal comes out as a metal with its U, which suits insulators: a U favours moments, and an order of charges or orbitals that would open a gap can be missed."]}, "run_times": {"relaxation_and_ground_state": ["The learned potential PET-OMat, first guess at the structure, which DFT may not use (10 atoms): 8 s on 4 vCPUs (AMD EPYC).", "r²SCAN+U single point, 16 runs: from 4 s (10 atoms, 5×5×5 k-mesh, light settings) to 39 s (10 atoms, 864 k-points, spin-polarised) on 4 vCPUs (AMD EPYC), summing to 4.2 min.", "r²SCAN+U single point, 2 runs (spin-polarised): 49 s (40 atoms, 64 k-points, light settings) and 68 s (20 atoms, 432 k-points) on 16 vCPUs (AMD EPYC).", "r²SCAN+U search for the lowest filling of the orbitals, 2 runs (10 atoms, 16 k-points, spin-polarised, light settings): 5 to 6 s each on 4 vCPUs (AMD EPYC).", "r²SCAN+U relaxation (10 atoms, 7×7×7 k-mesh, spin-polarised, 5 steps): 59 s on 16 vCPUs (AMD EPYC).", "r²SCAN+U single point with band energies, 3 runs (10 atoms, 864 k-points, spin-polarised): from 14 s (bands at 30 k-points) to 15 s (bands at 33 k-points) on 16 vCPUs (AMD EPYC), summing to 44 s.", "r²SCAN+U single point with band energies (10 atoms, 864 k-points, bands at 15 k-points, spin-polarised): 36 s on 4 vCPUs (AMD EPYC).", "r²SCAN+U single point with density of states (10 atoms, 5×5×5 k-mesh, 10×10×10 k-mesh for the density of states, spin-polarised): 18 s on 4 vCPUs (AMD EPYC).", "r²SCAN+U+SOC single point with density of states (10 atoms, 5×5×5 k-mesh, 10×10×10 k-mesh for the density of states): 57 s on 16 vCPUs (AMD EPYC).", "Together these used 95 vCPU-minutes."]}}